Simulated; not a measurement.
{"formula": "EuTiN2", "space_group": "Pmmn", "property": "optical response and colour of a metal", "method": {"name": "r²SCAN", "program": "dft", "known_error": "In our tests on 21 metals, its reflectance near 633 nm missed the measured one by 4 percentage points in the median, but by 19 to 28 in copper, TiN and AuAl₂, and in an earlier test by 38 in VN."}, "notes": ["The spectrum is that of independent particles, without local fields or spin–orbit coupling. The free electrons' damping isn't calculated, but taken as 0.1 eV. The transitions between bands are smeared by 0.1 eV, and their lifetimes, which would smooth peaks and dips, are left out.", "A reflectance is a flat surface's at normal incidence, and the colour is that of its mirror reflection in daylight. They and ε are means over polarisations. The film is free-standing and has that mean ε, and the sunlight is AM1.5G. The sphere is far smaller than the wavelength, and a value for a range is a mean over photon energy.", "These are the figures of the magnetic order that is given, and can change much with that order. The plasma energy and colour can be far off if the moments are false. r²SCAN misplaces the f levels of Eu, so the transitions from or to them are unreliable.", "The remaining notes are on the crystal's structure and ground state.", "r²SCAN can make the volume of a compound of divalent Eu 5% too small.", "r²SCAN can choose the wrong magnetic order in a metal."], "caution": "Some of these results are doubtful; see the notes after them.", "structure": {"origin_choice": 2, "cell": {"a": 3.645, "b": 3.997, "c": 7.586}, "sites": [["Eu", "2a", 0.25, 0.25, 0.158], ["Ti", "2a", 0.25, 0.25, 0.5868], ["N", "2a", 0.25, 0.25, 0.833], ["N", "2b", 0.25, 0.75, 0.533]], "relaxed_in": "r²SCAN", "starting_structure": "a calculated one, made by putting other elements into a structure from the Materials Project or the Crystallography Open Database and relaxing it with the learned potential PET-OMat"}, "values": {"unscreened_plasma_energy_of_free_electrons_eV": null, "polarisation_of_plasmon_and_onset": "none, as they are those of the mean ε", "lowest_plasmon_eV": null, "interband_onset_eV": null, "reflectance_percent": {"450 nm": 30, "550 nm": 26, "633 nm": 23, "650 nm": 23}, "permittivity_at_633_nm": {"ε1": 6.9, "ε2": 3.1}, "interband_ε2": {"0.5 eV": 20, "0.75 eV": 13, "1 eV": 8.7, "1.25 eV": 5.5, "1.5 eV": 3.7, "2 eV": 3.0, "3 eV": 5.6, "5 eV": 6.7}, "colour_CIELAB": {"L*": 58, "a*": -3, "b*": -7, "C*": 7}, "sunlight_absorbed_by_an_opaque_piece_percent": 72, "daylight_through_a_10_nm_film_percent": 63, "width_of_hyperbolic_range_eV": 0.0, "absorption_of_a_small_sphere_in_water_um2_per_um3": {"400 to 700 nm": 8.3, "700 to 1350 nm": 8.0}, "mean_interband_ε2_from_800_to_2500_nm": 9.4}, "ground_state": {"method": "r²SCAN", "program": "dft", "energy_above_hull_meV_per_atom": 0, "magnetic_order": "ferromagnetic"}, "notes_on_the_results": {"notes": ["In this method it is a semimetal, whose few free carriers depend on how the Fermi level is smeared. Their plasma energy comes out about 1.2 eV (1.6 along a, 1.3 along b and 0.4 along c), which is too rough to count as a value, and the plasmon gets none either.", "Up to 8 eV, the mean ε₂ of the transitions between bands has local peaks of 6.9 at 2.8 eV, 8.0 at 5.6 eV and 7.5 at 7.5 eV. It is already over 1 at 0.3 eV, the lowest energy that is looked at, so no onset is given.", "At 633 nm, depending on the polarisation, it reflects 19% along a, 23% along b and 26% along c, a contrast of 7 points.", "Between 0.5 and 5 eV, a small sphere of it in water absorbs with its most prominent peak at 1.20 eV, where its cross-section for each volume is 9.9 μm² per μm³ and ε is 1.8 + 6.0i for the polarisation that absorbs most. By 5 eV that cross-section has risen further, to 29. The sphere's plasmon needs ε₁ near −3.5 and a small ε₂.", "From 6.09 eV to 6.93 eV, ε₁ is negative for one polarisation and positive for another, and that is the widest of several such stretches. But to count as hyperbolic it has to be larger in size than ε₂ in both, and no such range is 0.05 eV wide. Within that stretch it comes nearest at 6.60 eV, where ε is 4.1 + 5.7i along a, 3.9 + 4.9i along b and −2.4 + 6.6i along c.", "The remaining notes are on the crystal's structure and ground state.", "r²SCAN puts europium's filled 4f states too high, which often closes a gap, and then makes its magnetic order unreliable. In that functional the crystal's electrons nearly fill whole bands, so the real one may well be a semiconductor."]}, "run_times": {"this_property": ["r²SCAN single point with independent-particle optics (8 atoms, 784 k-points, 196-point k-mesh for the optics, 116 bands, k·p interpolation between the k-points, spin-polarised): 36 s on 16 vCPUs (AMD EPYC)."]}}